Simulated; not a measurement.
{"formula": "CsKTl2F4", "space_group": "P2/m", "property": "Bader charges", "method": {"name": "r²SCAN, with Bader's analysis of the density", "program": "our DFT code", "known_error": "In our tests on over 100 crystals, our DFT code's and VASP's mean charges of an element differed by 0.01 e in the median, and by about 0.3 e at most, in perchlorates, where our DFT code's match a calculation with all the electrons."}, "notes": ["A Bader charge is not an oxidation state: in a salt it's usually smaller, and in an alloy it also counts how the atoms share the space.", "Our own script averages the atoms' charges, and gives any maximum of the density on a bond between two like atoms of a non-metal or metalloid to those atoms.", "The values leave out spin–orbit coupling.", "The remaining notes are on the crystal's structure and ground state.", "Without spin–orbit coupling, the gap in r²SCAN of a halide of Tl or Pb is typically about 10% too narrow.", "With spin–orbit coupling a gap in r²SCAN is usually too narrow, so it needn't be nearer the real one than the gap without."], "structure": {"cell": {"a": 6.884, "b": 3.971, "c": 6.93, "beta": 109.28}, "sites": [["Cs", "1a", 0, 0, 0], ["K", "1e", 0.5, 0.5, 0], ["Tl", "1f", 0, 0.5, 0.5], ["Tl", "1g", 0.5, 0, 0.5], ["F", "2m", 0.2648, 0, 0.7533], ["F", "2n", 0.2689, 0.5, 0.2565]], "relaxed_in": "r²SCAN", "starting_structure": "a calculated one from the Alexandria database"}, "values": {"mean_charges_e": {"Cs": 0.88, "K": 0.88, "Tl": 0.82, "F": -0.85}, "mean_basin_volumes_Å3": {"Cs": 32.7, "K": 20.5, "Tl": 29.4, "F": 16.7}}, "ground_state": {"method": "r²SCAN", "program": "our DFT code", "energy_above_hull_meV_per_atom": 55, "magnetic_order": "none"}, "run_times": {"this_property": ["Our DFT code, r²SCAN single point with Bader charges (8 atoms, 240 k-points): 21 s on 4 vCPUs (Intel Xeon)."]}}